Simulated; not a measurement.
{"fragment": "MoF6", "formula": "MoF6", "covered_by": "CH3*, 4 in the cell, or 3.6 a nm²", "face": "Mo(110)", "about": "Part of a network of reactions for the thermal atomic layer deposition of Mo on itself. The slab was cut from the crystal at rev-vdW-DF2's lattice (a = 3.149 Å), and is 6.7 Å thick, with its lowest 50% of atoms held. In rev-vdW-DF2's tests of this slab with Cl, CO and an adatom, a finer k-mesh than the energies' moved an energy of adsorption by up to 0.03 eV (1.5%), a wider cell (where the site was the same) by 0.02 eV (0.8%), and more held layers by 0.02 eV (0.9%), where the percentages are of those energies' mean size. ", "method": "Plane-wave PAW DFT in our DFT code. rev-vdW-DF2 made the structures and vibrations, from starts that learned potentials proposed, and r²SCAN+rVV10, optB88-vdW and RPBE are single points on those structures. optB88-vdW is close kin to rev-vdW-DF2, so their agreement shows little. RPBE has no dispersion, so it binds large fragments too weakly, to the slab and to each other. A star marks what is adsorbed. Energies are electronic, with no zero-point energy unless they say so. PET-MAD ran with D3 dispersion. The slab is Mo64, with its lowest 32 atoms held, in a cell of 1.12 nm² by 25 Å, with a dipole correction. Its k-mesh is 2×2 shifted for structures and 3×3 for energies, which are extrapolated from a Gaussian smearing of 0.2 eV. Each energy had a search for lower electronic states. rev-vdW-DF2's also tested for a magnet, and the other methods have spin only where it found one. In a bond or a structure the slab's atoms are marked (s) and the layer's (l), and z is from the slab's highest atom under the layer alone. Atoms count as bonded within 1.22 times the sum of their covalent radii plus 0.1 Å, and hollows of different stacking aren't told apart. Wavenumbers are with the slab held still, so by the reduced mass the stretch of a bond to one of its atoms is too low, by up to about half where that atom is much the lighter. The layer is held still too, so the stretch of a heavy atom's bond to one of its light atoms can be several times too low. The layer's copies are spectators, and whatever the equation names is added to them. Every structure has that same count, which stay whole on the slab but are arranged anew, and its energy is taken against the layer alone, as its own search arranged it, which needn't be the lowest way. What is added can squeeze the spectators into the rest of a small cell, which can cost more than on a wide face at this coverage. Only a metal atom that is added, bare or in a complex, may bond to spectators, and not if one of its ligands is their like. Any other bond to one counts as another species, and so as another step. Whether such a layer would form, or last at a process's temperature, isn't tested here.", "the_layer_alone_in_rev-vdW-DF2": {"copies_by_their_bonds": {"C to 3 Mo": 4}}, "known_errors": ["Against 9 binding energies of H, O and small molecules on Ru, Rh and Ir, derived from measurements, the mean absolute error was 0.33 eV (29% of the mean size) in rev-vdW-DF2, 0.49 (43%) in r²SCAN+rVV10, 0.33 (29%) in optB88-vdW and 0.29 (25%) in RPBE. In rev-vdW-DF2, all of them were too strong. RPBE's error is mostly that of NH₃ and two alkanes, which it binds too weakly or not at all. In rev-vdW-DF2, 7 differences between them of over 0.2 eV (0.61 on average) were 25% off, and 100% had the right sign. So rev-vdW-DF2 missed our pass mark (0.2 eV and 25%, with differences under 50% off and 85% right in sign). Trends between faces are barely tested. No measured case had a halogen, a precursor or a large ligand, or was on Mo or a compound.", "In all 26 whole reactions that were checked against tabulated enthalpies (of metal halides, carbonyls and RuO₄), all four methods put the way from the gaseous precursor to the film too far uphill, by a mean 1.6 to 1.9 eV a molecule (47% to 57% of the mean size). Their spread doesn't show this error, and how it's shared among the steps is unknown.", "That check is of clean faces. Among spectators only two values were checked, water's binding among O on Ru and CO's barrier to burning among O on Rh (with 0.44 of a layer, against the measured 0.5), and the mean absolute error was 0.18 eV (20% of the mean size) in rev-vdW-DF2, 0.33 (37%) in r²SCAN+rVV10, 0.18 (21%) in optB88-vdW and 0.27 (30%) in RPBE. These are too few for a pass.", "A lower arrangement may exist. A fragment that is no step's reactant has seldom had such a start.", "Of 161 random states and tops on covered faces, a search twice as long from another seed found one lower by over 0.1 eV for 29 (18%), by 1.12 eV at most, and only a higher one for 25. It found one for 1 of the 2 that had none.", "In 14 random cases with no spin in the narrower cells, VASP's r²SCAN+rVV10 gave the saddles' heights over their two ends within 0.008 eV of this program's on average (1.0% of their mean size), and 0.04 eV at worst."], "search": "The learned potential PET-MAD relaxed 56 starts, and then 32 changes to the lowest. The starts brought the free molecule down onto the layer or into a hole in it, or took its poses from the clean face, so a lower form may lie behind a barrier. Some were set aside, as it broke up (6 starts). Another learned potential relaxed the lowest again. DFT relaxed 5 of the proposed structures.", "reaction": "MoF6(g) → MoF6*", "its_energy_eV": {"covered": {"rev-vdW-DF2": -2.74, "r²SCAN+rVV10": -3.61, "optB88-vdW": -3.05, "RPBE": -1.71, "range": "1.90 eV, 68% of their mean size (0.87 eV without RPBE)", "signs": "agree"}, "clean": {"rev-vdW-DF2": -2.59, "r²SCAN+rVV10": -3.37, "optB88-vdW": -2.81, "RPBE": -1.46}}, "rise_from_the_clean_face_eV": {"rev-vdW-DF2": -0.15, "r²SCAN+rVV10": -0.24, "optB88-vdW": -0.24, "RPBE": -0.25, "range": "0.10 eV, 45% of their mean size (0.09 eV without RPBE)", "signs": "agree"}, "in_rev-vdW-DF2": {"bonded": "F to 1 Mo (×3)", "bonded_on_the_clean_face": "Mo to 2 Mo; F to 1 Mo (×4)", "bonds_to_the_slab_Å": {"F2–Mo(s)": [2.12], "F5–Mo(s)": [2.14], "F6–Mo(s)": [2.11]}, "own_bonds_Å": {"Mo1–F2": 2.09, "Mo1–F3": 1.88, "Mo1–F4": 1.86, "Mo1–F5": 2.01, "Mo1–F6": 2.08, "Mo1–F7": 1.88}, "bader_charge_e": -1.42, "bader_charges_e": {"Mo1": 2.51, "F2": -0.72, "F3": -0.6, "F4": -0.59, "F5": -0.7, "F6": -0.72, "F7": -0.6}, "work_function_eV": {"the_layer_alone": 3.9, "with_it": 5.2}, "moment_of_the_cell_μB": 1.74, "wavenumbers_cm-1": "42 52 63 77 94 98 133 142 172 193 217 219 263 271 301 380 386 416 583 627 644", "to_the_nearest_spectators_Å": ["F4–H(l) 2.50", "F6–H(l) 2.74", "F2–H(l) 2.76"], "structure_Å": "Mo1 0.00 0.00 3.45; F2 -1.38 -0.86 2.14; F3 1.42 0.64 4.51; F4 -1.44 1.01 4.08; F5 1.26 -0.88 2.15; F6 0.36 1.58 2.15; F7 -0.11 -1.57 4.47; Mo(s) -1.47 -0.91 0.02; Mo(s) 1.26 -0.90 0.01; Mo(s) 0.23 1.76 0.05; H(l) -2.93 1.22 2.08; H(l) 3.02 2.22 2.06; H(l) -1.14 -3.60 2.07"}, "doubts": ["Some of these results are doubtful; see the notes after them."], "notes_on_the_results": {"doubts": ["On PET-MAD 6 of 56 starts of MoF6* broke up, so it may split where it reaches the slab, as most of those starts put it in a ready hole in the layer. Its state is only the lowest that stayed whole."]}, "run_times": ["a search for a fragment's layers with the learned potential PET-MAD (128 atoms): 2,259 s on 16 vCPUs (AMD EPYC).", "anneals by molecular dynamics, and relaxations with a learned potential, and not DFT (80 atoms): 125 s on one shared H100.", "relaxations with a learned potential, and not DFT, 2 runs (80 to 87 atoms): 1 s each on one shared H100.", "rev-vdW-DF2 relaxation of a slab in our DFT code, 9 runs (80 to 87 atoms): 47 to 597 s each on 16 vCPUs (AMD EPYC, Intel Xeon).", "rev-vdW-DF2 single point on a slab in our DFT code, with a search for lower electronic states, 3 runs (80 to 87 atoms): 36 to 404 s each on 16 vCPUs (AMD EPYC, Intel Xeon).", "a search for a fragment's poses with the learned potential PET-MAD (71 atoms): 204 s on 16 vCPUs (AMD EPYC).", "a search for a fragment's poses among spectators with the learned potential PET-MAD (87 atoms): 248 s on 16 vCPUs (AMD EPYC).", "r²SCAN+rVV10 single point on a slab in our DFT code, with a search for lower electronic states, 2 runs (80 to 87 atoms): 126 to 534 s each on 16 vCPUs (AMD EPYC).", "optB88-vdW single point on a slab in our DFT code, with a search for lower electronic states, 2 runs (80 to 87 atoms): 44 to 743 s each on 16 vCPUs (AMD EPYC, Intel Xeon).", "RPBE single point on a slab in our DFT code, with a search for lower electronic states, 2 runs (80 to 87 atoms): 36 to 1,896 s each on 16 vCPUs (AMD EPYC, Intel Xeon).", "rev-vdW-DF2 force constants of an adsorbate by finite differences in our DFT code, 2 runs (87 atoms): 747 to 1,373 s each on 16 vCPUs (Intel Xeon)."]}